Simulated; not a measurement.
{"formula": "KSeF6", "space_group": "R-3m", "property": "altermagnetism and spin splitting", "method": {"name": "r²SCAN", "program": "dft", "known_error": "Its classing of a given order agreed with a second analysis for all 137 antiferromagnets in our tests, so it is as sure as the calculated order and structure."}, "notes": ["The remaining notes are on the crystal's structure and ground state.", "r²SCAN can choose the wrong magnetic order, or give one to a crystal that really has none."], "caution": "The crystal's structure or ground state is in some doubt; see the notes after the results.", "values": {"is_altermagnet": false, "largest_spin_moment_within_a_sphere_μB": 0.16}, "structure": {"cell": {"a": 7.516, "c": 7.235}, "sites": [["K", "3a", 0, 0, 0], ["Se", "3b", 0, 0, 0.5], ["F", "18h", 0.1133, 0.8867, 0.6493]], "relaxed_in": "r²SCAN", "starting_structure": "a calculated one from the Alexandria database"}, "ground_state": {"method": "r²SCAN", "program": "dft", "energy_above_hull_meV_per_atom": 48, "magnetic_order": "antiferromagnetic"}, "notes_on_the_results": {"notes": ["In the calculated order, spins are parallel out to 2.62 Å, and opposed in half of the F–F pairs at 2.88 Å and in all at 3.00 Å. The real crystal's pattern can be another.", "It isn't an altermagnet, since a translation takes one spin's atoms to the other's, which makes the two spins' bands the same at every k-point. None of the orders that were searched is one.", "The remaining notes are on the crystal's structure and ground state.", "Where a spin is spread over several atoms, as here, the gap in r²SCAN was typically about half of HSE06's in our tests."]}}